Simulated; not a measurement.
{"formula": "Rb4AuO4", "space_group": "I4/m", "property": "magnetic ground state among collinear orders", "method": {"name": "r²SCAN", "program": "dft", "known_error": "On insulators without a U in our tests, it told rightly whether a magnet has a net moment or is an antiferromagnet in 124 of 135, missed measured ordered moments by 0.4 μB on average, and gave an order to 9 of 22 that really have none. Its competing phases and elements may have used any of our builds. Put on one zero, their energies agreed within 0.13 meV per atom in nine of ten, but about one magnetic run in fifty ended in another state."}, "notes": ["The moments are spins alone, and a site's is that within a sphere whose radius is about 0.4 of its atom's shortest bond.", "The values with spin–orbit coupling rest on a further run, with no atom moved and the spins started along c. All the others leave it out.", "The ground state's two gaps alone don't show whether spin–orbit coupling has inverted the bands."], "caution": "Some of these results are doubtful; see the notes after them.", "structure": {"cell": {"a": 8.155, "c": 5.706}, "sites": [["Rb", "8h", 0.204, 0.4047, 0], ["Au", "2a", 0, 0, 0], ["O", "8h", 0.0741, 0.7681, 0]], "relaxed_in": "r²SCAN", "starting_structure": "a calculated one from the Alexandria database"}, "values": {"magnetic_order": "ferromagnetic", "kind_of_order_is_decided_in_this_method": false, "net_moment_μB_per_formula_unit": 1.0, "magnetisation_T": 0.061, "site_moments_μB": {"Au": 0.24, "O": 0.16}, "with_spin_orbit": {"sizes_of_spin_moments_μB": {"Au": 0.18, "O": 0.12}, "net_spin_moment_μB_per_formula_unit": 0.75}, "without_it_on_the_same_k_points": {"sizes_of_spin_moments_μB": {"Au": 0.24, "O": 0.16}, "net_spin_moment_μB_per_formula_unit": 1.0}, "list_of_orders": [{"order": "parallel spins", "energy_meV_per_magnetic_atom": 0}, {"order": "spins opposed in all of the Au–Au pairs at 5.71 Å and half at 6.43 Å", "energy_meV_per_magnetic_atom": 0.8}, {"order": "spins opposed in none of the Au–Au pairs at 5.71 Å and half at 6.43 Å", "energy_meV_per_magnetic_atom": 0.9}, {"order": "spins opposed in none of the Au–Au pairs at 5.71 Å and all at 6.43 Å", "energy_meV_per_magnetic_atom": 1.9}]}, "ground_state": {"method": "r²SCAN", "program": "dft", "energy_above_hull_meV_per_atom": 54}, "notes_on_the_results": {"notes": ["By their coarse meshes of k-points, the list's energies can be several meV off.", "The magnetic order is undecided, since the lowest states are too close to rank with confidence. One of them has opposed spins and no net moment, and the values are for another.", "This is the lowest state found from five collinear starts. The list's distances and energies, per Au, are from rougher runs with fewer k-points, on the structure relaxed from parallel spins. With the full k-points, and relaxed only where that promised a gain, the best other state lies 0.8 meV per Au higher. The gap depends on the order: in r²SCAN and on the same k-points, another state, with opposed spins and no net moment, has a gap that is 0.11 eV wider. The list leaves out the state without moments, which lies at +145.", "In r²SCAN, a gap as narrow as this crystal's is often half the real one, or less."]}}